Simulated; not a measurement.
{"formula": "BaNiIn4", "space_group": "Cmcm", "property": "optical response and colour of a metal", "method": {"name": "r²SCAN", "program": "dft", "known_error": "In our tests on 21 metals, its reflectance near 633 nm missed the measured one by 4 percentage points in the median, but by 19 to 28 in copper, TiN and AuAl₂, and in an earlier test by 38 in VN."}, "notes": ["The spectrum is that of independent particles, without local fields or spin–orbit coupling. The free electrons' damping isn't calculated, but taken as 0.1 eV. The transitions between bands are smeared by 0.1 eV, and their lifetimes, which would smooth peaks and dips, are left out.", "A reflectance is a flat surface's at normal incidence, and the colour is that of its mirror reflection in daylight. They and ε are means over polarisations. The film is free-standing and has that mean ε, and the sunlight is AM1.5G. The sphere is far smaller than the wavelength, and a value for a range is a mean over photon energy.", "The lowest plasmon is taken as the first energy at which ε₁ rises through zero with an ε₂ under 2, or under 5 if that zero is sharp. The strongest peak of energy loss can lie far higher. Over 8 eV ε₁ often grazes zero, so the plasmon can be many eV wide, and another zero could have counted. Its energy hasn't been tested against measurement."], "values": {"unscreened_plasma_energy_of_free_electrons_eV": 4.5, "least_unscreened_plasma_energy_over_polarisations_eV": 3.49, "polarisation_of_plasmon_and_onset": "along a", "lowest_plasmon_eV": 11.22, "interband_onset_eV": null, "reflectance_percent": {"450 nm": 60, "550 nm": 63, "633 nm": 66, "650 nm": 67}, "permittivity_at_633_nm": {"ε1": -11, "ε2": 19}, "interband_ε2": {"0.5 eV": 76, "0.75 eV": 58, "1 eV": 46, "1.25 eV": 37, "1.5 eV": 30, "2 eV": 18, "3 eV": 11, "5 eV": 5.3}, "plasmonic_quality_−ε1/ε2_at_633_nm": 0.6, "colour_CIELAB": {"L*": 84, "a*": 0, "b*": 3, "C*": 3}, "sunlight_absorbed_by_an_opaque_piece_percent": 32, "daylight_through_a_10_nm_film_percent": 24, "width_of_hyperbolic_range_eV": 0.0, "absorption_of_a_small_sphere_in_water_um2_per_um3": {"400 to 700 nm": 17, "700 to 1350 nm": 3.9}, "mean_interband_ε2_from_800_to_2500_nm": 48}, "structure": {"cell": {"a": 4.587, "b": 17.741, "c": 7.352}, "sites": [["Ba", "4c", 0, 0.3827, 0.25], ["Ni", "4c", 0, 0.7249, 0.25], ["In", "4a", 0, 0, 0], ["In", "4c", 0, 0.581, 0.25], ["In", "8f", 0, 0.1939, 0.0518]], "relaxed_in": "r²SCAN", "starting_structure": "a guess, made by putting other elements into another crystal's structure, and relaxing or resizing it with learned potentials"}, "ground_state": {"method": "r²SCAN", "program": "dft", "energy_above_hull_meV_per_atom": 65, "magnetic_order": "none"}, "notes_on_the_results": {"notes": ["The free electrons' plasma energy is 4.50 eV (5.6 along a, 3.5 along b and 4.1 along c). The plasmon is given for light polarised along a, where the crystal conducts best. With the transitions between bands, the lowest plasmon lies at 11.22 eV, where that polarisation's ε₁ rises through zero and ε₂, with the free electrons' part, is 0.40.", "For light polarised along a, the ε₂ of the transitions between bands is already over 1 at 0.3 eV, the lowest energy that is looked at, so no onset is given. A clear window, in which it stays under 1 just above the plasmon, is looked for only where the plasmon lies under 5 eV.", "At 633 nm, depending on the polarisation, it reflects 63% along a, 69% along b and 66% along c, a contrast of 6 points.", "The absorption of a small sphere of it in water has no strong, clear peak between 0.5 and 5 eV, but rises to 100 μm² per μm³ by 5 eV. The sphere's plasmon needs ε₁ near −3.5 and a small ε₂.", "From 0.55 eV to 0.64 eV, ε₁ is negative for one polarisation and positive for another. But to count as hyperbolic it has to be larger in size than ε₂ in both, and no such range is 0.05 eV wide. Within that stretch it comes nearest at 0.58 eV, where ε is −83 + 74i along a, 1.1 + 82i along b and −34 + 90i along c."]}, "run_times": {"this_property": ["r²SCAN single point with independent-particle optics (12 atoms, 200 k-points, 100-point k-mesh for the optics, 185 bands, k·p interpolation between the k-points): 2.7 min on 4 vCPUs (AMD EPYC)."]}}